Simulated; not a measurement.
{"formula": "Cs4Mn2PdF12", "space_group": "I4_1/amd", "property": "lattice thermal conductivity", "of": {"temperature_K": 600}, "method": {"name": "the phonons' Boltzmann equation with three-phonon, four-phonon and isotope scattering but none by spins, and wave-like tunnelling between branches, on forces from r²SCAN+U", "program": "The DFT code, phono3py 4.13 and FourPhonon 1.3, with our own scripts for the force constants", "known_error": "In our tests near 300 K, some in PBEsol, crystals that were too anharmonic for this method or had imaginary modes came out at 0.3 to 4 times the measured value."}, "notes": ["The forces are those of the antiferromagnetic state that was calculated, at 0 K. Heat that the spins carry is left out, and so is their scattering of phonons. That scattering would lower the lattice's part, above all where the spins are disordered. In our test at 300 K, MnF₂, MnO and MnTe, and NiO and Fe₂O₃ with a U, came out at 0.7 to 1.4 times their measured conductivities, but Cr₂O₃ at 3.4 times.", "Wavevectors q are in the reciprocal axes of the conventional cell.", "The remaining notes are on the crystal's structure and ground state.", "In our tests on five chlorides and bromides, the gap in r²SCAN with a U was up to 1.5 eV too narrow. We have tested no fluoride, whose gap may be several eV too narrow.", "r²SCAN+U can choose the wrong magnetic order, or give one to a crystal that really has none."], "caution": "Some of these results are doubtful; see the notes after them.", "structure": {"origin_choice": 2, "cell": {"a": 8.566, "c": 19.198}, "sites": [["Cs", "16f", 0.2581, 0, 0], ["Mn", "8e", 0, 0.25, 0.1231], ["Pd", "4a", 0, 0.75, 0.125], ["F", "8e", 0, 0.25, 0.0269], ["F", "8e", 0, 0.25, 0.2193], ["F", "16h", 0, 0.016, 0.8756], ["F", "16h", 0, 0.0368, 0.6269]], "relaxed_in": "r²SCAN+U (U = 1.7 eV on Mn)", "starting_structure": "a measured one from the Crystallography Open Database"}, "values": {"conductivity_W_per_m_K": null}, "ground_state": {"method": "r²SCAN+U", "program": "dft", "energy_above_hull_meV_per_atom": 25, "magnetic_order": "antiferromagnetic"}, "notes_on_the_results": {"notes": ["The conductivity isn't settled, since in displacements as large as thermal motion's at 600 K the cubic forces are 33.1% of the harmonic ones, and we trust force constants of the lattice at rest only up to 30%. The fitted force constants give no imaginary phonon.", "Its phonons' widths are on average 17.3% of their frequencies, counting none as over 100%, where we trust this perturbation theory only up to 8%. Without four-phonon scattering, whose calculated rates are unsure once they are so high, the mean width would be 9.9%. The solution itself came to 0.51 W/(m K), as a mean over directions. That and the figures below may be far off, and count as no values. In our tests, crystals that were too anharmonic mostly came out at 0.4 to 0.9 times their measured conductivities, but CuI at 4 times. The force constants were fitted to the forces in 38 randomly displaced supercells, with Born charges found by perturbation theory with PBEsol+U, on the crystal as relaxed in that, with a U of 3.9 eV on Mn.", "By direction, the solution came to 0.56 W/(m K) in the plane of a and b, and 0.41 along c.", "The heat capacity is 2.16 MJ/(m³ K). In displacements as large as classical thermal motion's, the cubic forces are 33% of the harmonic ones. The strongest bonds set that figure, which says little of a loosely held atom. Over all the modes, most of which carry little heat, the phonons' widths are on average 17.3% of their frequencies, and would be 9.9% without four-phonon scattering. Four-phonon collisions make 23% of the scattering of those that carry the heat.", "Half of the heat is carried by phonons below 30 cm⁻¹, and nine tenths below 147, in a spectrum that reaches 651 and whose widest gap runs from 302 to 393. Half is carried by free paths of over 4.4 nm, in modes that hold 0.58% of the heat capacity. Half is carried by phonons that are faster than 1.6 km/s, and half by those that live longer than 2.4 ps. These medians follow whichever modes still carry the heat, so more scattering can raise them.", "By frequency, in steps of 50 cm⁻¹ from zero, the shares of the heat are 75, 11, 5, 2, 2 and 3%, with 3% above 300. By branch, counted from the lowest at each wavevector, the first 6 carry 19, 21, 28, 2, 3 and 1%, and the other 108 together 27%.", "These are the 8 modes with the largest shares of the heat on this mesh of 150 wavevectors, each with its number of equivalent wavevectors, its frequency, speed and lifetime, and their joint share: branch 3 at q = (1/5, 0, 1/3), ×8, 30 cm⁻¹, 3.0 km/s, 3.1 ps, 6.6%; branch 3 at q = (1/5, 0, 0), ×4, 27 cm⁻¹, 3.2 km/s, 3.9 ps, 6.3%; branch 3 at q = (0, 0, 1/3), ×2, 17 cm⁻¹, 2.9 km/s, 14 ps, 5.7%; branch 2 at q = (1/5, 0, 0), ×4, 15 cm⁻¹, 1.9 km/s, 8.1 ps, 4.3%; branch 2 at q = (1/5, 0, 1/3), ×8, 17 cm⁻¹, 1.8 km/s, 5.5 ps, 4.2%; branch 1 at q = (1/5, 0, 1/3), ×8, 16 cm⁻¹, 1.6 km/s, 6.3 ps, 4.0%; branch 3 at q = (1/5, 1/5, 0), ×4, 36 cm⁻¹, 2.9 km/s, 2.8 ps, 3.0%; branch 3 at q = (1/5, 1/5, 1/3), ×8, 39 cm⁻¹, 2.6 km/s, 1.8 ps, 2.6%. The modes nearest Γ also stand for the longer waves that the mesh misses, so their shares, and those of the lowest frequencies, depend on the mesh. The four-phonon rates are sampled at random, so the lifetime and share of a mode that is scattered mostly that way can be far off.", "It would be 24% higher without four-phonon scattering, the same with one isotope of each element, and 1% higher by relaxation times. Tunnelling between modes gives 59% of it, or 0.30 W/(m K), which is left out of the shares of the heat above. Our own correction for the longest sound waves, which phono3py's mesh samples poorly, gives 7% of the conductivity. In grains of 100 nm, whose walls scatter every phonon, it is 0.49 W/(m K), or 96% as much. That includes 0.30 W/(m K) of tunnelling, which was calculated again with the walls' scattering added to the modes' widths. Of the heat in those grains, tunnelling aside, half is carried below 30 cm⁻¹ and nine tenths below 154, and the lowest three branches carry 65%. With tunnelling, the conductivity within such a grain is 0.54 W/(m K) along a, 0.54 along b and 0.39 along c. Tunnelling isn't calculated again for the mean values without four-phonon scattering and with one isotope of each element, but is held at 0.30 W/(m K).", "By the fitted force constants, the lowest optical mode at Γ is 45 cm⁻¹, with 89% of its kinetic energy on Cs; and the lowest mode of the waves that double the cell, at the zone-boundary point q = (0, 0, 1), is 24 cm⁻¹, moving the atoms mostly perpendicular to c, with 58% of its kinetic energy on Cs, 22% on F and 11% on Mn. Under 40 cm⁻¹ the fit can be off by tens of cm⁻¹, and can hide a weak instability. A mode can be low because its atoms are heavy, so these shares needn't show which atom is held most loosely.", "At 600 K its phonons are strongly damped. Heat then also shifts their frequencies, which is left out, and can change the value by a third or more.", "A separate calculation of its harmonic spectrum, by frozen waves, found no imaginary mode at its own wavevectors."]}, "run_times": {"this_property": ["Drawing of randomly displaced supercells: 3 s on 4 vCPUs (AMD EPYC).", "r²SCAN+U single point, 42 runs (spin-polarised): from 48 s (190 atoms, 1 k-point) to 6.0 min (190 atoms, 2×2×2 k-mesh) on 16 vCPUs (AMD EPYC), summing to 67 min.", "PBEsol+U single point, 2 runs (38 atoms, 16 k-points, spin-polarised): 32 to 35 s each on 4 vCPUs (AMD EPYC).", "PBEsol+U single point (38 atoms, 75 k-points, spin-polarised): 34 s on 16 vCPUs (AMD EPYC).", "PBEsol+U search for the lowest filling of the orbitals (38 atoms, 9 k-points, spin-polarised, light settings): 49 s on 4 vCPUs (AMD EPYC).", "PBEsol+U relaxation (38 atoms, 16 k-points, spin-polarised, 5 steps): 26 s on 16 vCPUs (AMD EPYC).", "PBEsol+U single point with band energies, 3 runs (38 atoms, 75 k-points, spin-polarised): from 43 s (bands at 14 k-points) to 62 s (bands at 31 k-points) on 16 vCPUs (AMD EPYC), summing to 2.7 min.", "PBEsol+U DFPT permittivity and Born charges with their ground state (38 atoms, 32 k-points, further k-points of its own for the field's response, spin-polarised): 2.5 min on 16 vCPUs (AMD EPYC).", "phono3py and FourPhonon, phonon Boltzmann transport with three-phonon scattering and randomly sampled four-phonon processes, after a fit of force constants to given forces (38 atoms, 150 three-phonon q-points): 5.7 min on 16 vCPUs (AMD EPYC).", "Together these used 21 vCPU-hours."]}}